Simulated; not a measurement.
{"formula": "GaP", "space_group": "P6_3mc", "property": "self-trapping of a carrier as a small polaron", "of": {"carrier": "hole"}, "method": {"name": "r²SCAN supercell at one k-point, searched from several distortions in PBEsol, with the carrier's self-interaction avoided by taking its energy from an orbital of the distorted, neutral cell and its forces from a run with a twentieth of it", "program": "VASP 6.6.1, with our DFT code for the permittivities", "known_error": "In 34 cases in oxides and halides, of which only three were free holes, it agreed with measurement on whether a carrier traps itself."}, "notes": ["A starting distortion around a single atom was calculated for P and Ga.", "The remaining notes are on the crystal's structure and ground state.", "The gap in r²SCAN is typically 20 to 30% too narrow, by our tests."], "structure": {"cell": {"a": 3.844, "c": 6.334}, "sites": [["Ga", "2b", "1/3", "2/3", 0], ["P", "2b", "1/3", "2/3", 0.3739]], "relaxed_in": "r²SCAN", "starting_structure": "a calculated one from the Open Quantum Materials Database"}, "values": {"trapping_energy_eV": 0.0}, "ground_state": {"method": "r²SCAN", "program": "our DFT code", "energy_above_hull_meV_per_atom": 10, "magnetic_order": "none"}, "notes_on_the_results": {"notes": ["The supercell has 48 atoms, and its images lie 10.0 Å apart. In that cell, at one mean-value k-point, away from Γ, VASP relaxed two starting distortions with PBEsol, in which none bound the hole, and then the likeliest of them with r²SCAN. In r²SCAN, at that k-point, the undistorted cell's highest filled orbital is 71% on P and 29% on Ga, counting only what lies within spheres about the atoms.", "No self-trapped hole was found. From the likeliest starting structure it spread too far to count as localised in both functionals, even when the forces that it exerts on the atoms were artificially increased. So the trapping energy is given as 0. A large polaron, wider than the cell, isn't ruled out.", "The remaining notes are on the crystal's structure and ground state.", "The crystal lies 10 meV per atom above another structure of this formula, a measured one (COD 9008846) in space group F-43m."]}, "run_times": {"this_property": ["Our DFT code, r²SCAN single point (4 atoms, 144 k-points): 5 s on 4 vCPUs (Intel Xeon Platinum 8375C).", "Our DFT code, r²SCAN DFPT Γ-point phonons, permittivity and Born charges with their ground state (4 atoms, 245 k-points, 600-point k-mesh for the density and further k-points of its own for the field's response): 34 s on 4 vCPUs (AMD EPYC)."]}}